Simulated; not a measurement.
{"formula": "Cs3SiTe3", "space_group": "C2/m", "property": "relaxed structure and formation energy", "method": {"name": "r²SCAN+rVV10", "program": "our DFT code"}, "notes": ["A learned potential took the relaxation's first steps, and DFT finished it. No distortion of lower symmetry was looked for, except any that an order of spins or orbitals brings, so the crystal may be unstable against one.", "The values with spin–orbit coupling rest on a further run, with no atom moved. All the others leave it out.", "The hull is built from a list of measured and predicted phases of these elements, in the same method. Most of those were relaxed by a learned potential and then loosely by DFT, which in a few left the potential's cell as it was.", "A label such as Cs1 counts that element's sites, in the structure's order.", "The formation energy is relative to bcc Cs, diamond Si and trigonal Te.", "The gap in r²SCAN+rVV10 is typically 20 to 30% too narrow, by our tests."], "values": {"formation_energy_eV_per_atom": -1.022, "energy_above_hull_meV_per_atom": 0, "cohesive_energy_eV_per_atom": 3.12, "band_gap_eV": 2.03, "gap_is_direct": false, "least_direct_gap_eV": 2.26, "density_g_per_cm3": 4.28, "volume_Å3_per_atom": 44.83, "magnetic_order": "none", "formation_energy_with_spin_orbit_eV_per_atom": -1.017, "band_gap_with_spin_orbit_eV": 1.94, "least_direct_gap_with_spin_orbit_eV": 2.12, "dimensions_of_bonding": 3, "is_polar": false, "nearest_neighbours_Å": {"Si–Si": 2.44, "Si–Te": 2.53, "Cs–Te": 3.7}, "neighbours": {"Cs1": "6 Te (2 at 3.70, 2 at 3.85 and 2 at 4.02 Å)", "Cs2": "6 Te (4 at 3.80 and 2 at 3.99 Å)", "Cs3": "6 Te at 3.79 to 3.96 Å", "Si": "1 Si at 2.44 Å and 3 Te (2 at 2.53 and 1 at 2.54 Å) [SiTe₃, with angles of 108 and 109°]", "Te1": "1 Si at 2.54 Å and 6 Cs at 3.79 to 3.99 Å", "Te2": "1 Si at 2.53 Å and 6 Cs at 3.70 to 4.02 Å"}, "lowest_mixture_of_other_formulas": [{"formula": "Cs4SiTe4", "space_group": "P-43n", "share_of_atoms": 0.964, "formation_energy_eV_per_atom": -1.048, "structure_is_from": "the Materials Project"}, {"formula": "Si", "share_of_atoms": 0.036}], "energy_above_that_mixture_meV_per_atom": -11}, "structure": {"cell": {"a": 10.192, "b": 14.688, "c": 9.303, "beta": 115.67}, "sites": [["Cs", "4e", 0.25, 0.25, 0], ["Cs", "4h", 0, 0.1664, 0.5], ["Cs", "4i", 0.2779, 0, 0.3234], ["Si", "4i", 0.3988, 0, 0.867], ["Te", "4i", 0.1531, 0, 0.8754], ["Te", "8j", 0.089, 0.3601, 0.2854]], "relaxed_in": "r²SCAN+rVV10", "before_relaxation": {"source": "a guess, made by putting other elements into another crystal's structure, and relaxing or resizing it with learned potentials", "space_group": "C2/m", "cell": {"a": 10.318, "b": 14.781, "c": 9.423, "beta": 116.41}, "sites": [["Cs", "4e", 0.25, 0.25, 0], ["Cs", "4h", 0, 0.1664, 0.5], ["Cs", "4i", 0.2805, 0, 0.3227], ["Si", "4i", 0.3981, 0, 0.867], ["Te", "4i", 0.1557, 0, 0.8762], ["Te", "8j", 0.0906, 0.3607, 0.2832]]}}, "notes_on_the_results": {"notes": ["Only estimates put some other structures of this formula higher, so one may still be lower. They rest partly on a stored DFT result in VASP's r²SCAN+rVV10, shifted by a fit to the scale of our DFT code's r²SCAN+rVV10, and partly on a structure that a learned potential relaxed, and DFT didn't. Of those with another symmetry than this one, the nearest is in space group P2_1/c, and is estimated to lie about 5 meV per atom higher.", "The relaxed crystal is itself among the listed phases, one built by analogy with a form of K₃SiTe₃.", "No moments survive from a start with parallel spins.", "The band gap is indirect, from the zone-boundary point k = (0, 1, 0) to a point near k = (0.35, 0, 0.31). The least direct gap lies at a point near k = (0.46, 0, 0.26). Here k is in the reciprocal axes of the conventional cell."], "on_the_method": {"known_error": "On compounds with a large volume per atom in our tests, it missed measured formation enthalpies by 0.06 eV per atom and volumes by 1.7% on average. Its competing phases and elements may have used any of our builds. Put on one zero, their energies agreed within 0.13 meV per atom in nine of ten, but about one magnetic run in fifty ended in another state."}}, "run_times": {"relaxation_and_ground_state": ["The learned potential PET-MAD, first guess at the structure, which DFT may not use (14 atoms): 12 s on 4 vCPUs (Intel Xeon).", "Our DFT code, r²SCAN+rVV10 single point, 2 runs (14 atoms, 16 k-points): 24 s and 32 s (spin-polarised) on 4 vCPUs (Intel Xeon).", "Our DFT code, r²SCAN+rVV10 relaxation, 2 runs (14 atoms): 18 s (64 k-points, 2 steps) and 19 s (16 k-points, 7 steps) on 16 vCPUs (Intel Xeon).", "Our DFT code, r²SCAN+rVV10 single point with band energies, 3 runs (14 atoms, 16 k-points): from 6 s (bands at 33 k-points) to 30 s (bands at 48 k-points) on 16 vCPUs, summing to 59 s.", "Our DFT code, r²SCAN+rVV10+SOC single point with band energies (14 atoms, 16 k-points, bands at 12 k-points): 12 s on 16 vCPUs (AMD EPYC).", "Together these used 33 vCPU-minutes."]}}